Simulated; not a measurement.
{"formula": "BaAu2GeSe4", "space_group": "I222", "property": "effective masses", "method": {"name": "r²SCAN+rVV10 without spin–orbit coupling or phonons, as the bare bands' conductivity masses, averaged over each edge's carriers at 300 K", "program": "The DFT code and BoltzTraP2 26.3.1", "known_error": "In our tests against HSE06 with spin–orbit coupling, r²SCAN's mean masses were 8% off for the electrons of 12 semiconductors and 13% off for the holes of nine, which were mostly too light."}, "notes": ["A carrier's mass is the harmonic mean over directions.", "The distance to the next band is the least at one k-point, among the states within 0.1 eV of the edge.", "Spin–orbit coupling on its heavy atoms can change the masses markedly.", "Coordinates of k are in the reciprocal axes of the conventional cell."], "caution": "The crystal's structure or ground state is in some doubt; see the notes after the results.", "structure": {"cell": {"a": 6.685, "b": 7.936, "c": 8.295}, "sites": [["Ba", "2a", 0, 0, 0], ["Au", "4j", 0, 0.5, 0.1761], ["Ge", "2c", 0, 0, 0.5], ["Se", "8k", 0.2, 0.1769, 0.6668]], "relaxed_in": "r²SCAN+rVV10", "starting_structure": "a calculated one, made by putting other elements into a structure from the Materials Project or the Crystallography Open Database and relaxing it with the learned potential PET-OMat"}, "values": {"electron_mass_mₑ": 0.47, "electron_masses_by_direction_mₑ": {"along c": 0.39, "along a": 0.47, "along b": 0.57}, "electron_density_of_states_mass_mₑ": 0.46, "effective_density_of_conduction_states_at_300_K_per_cm3": 7.9e+18, "conduction_bottom_at": "zone-boundary point k = (0, 0, 1)", "distance_to_the_next_conduction_band_eV": 1.56, "hole_mass_mₑ": 0.45, "hole_masses_by_direction_mₑ": {"along b": 0.26, "along c": 0.45, "along a": 1.7}, "hole_density_of_states_mass_mₑ": 0.6, "effective_density_of_valence_states_at_300_K_per_cm3": 1.2e+19, "valence_top_at": "zone-boundary point k = (0, 0, 1)", "distance_to_the_next_valence_band_eV": 1.16}, "ground_state": {"method": "r²SCAN+rVV10", "program": "dft", "energy_above_hull_meV_per_atom": 12, "magnetic_order": "none"}, "notes_on_the_results": {"notes": ["The remaining notes are on the crystal's structure and ground state.", "At its size, the gap in r²SCAN+rVV10 is typically 20 to 40% too narrow, by our tests, and can be under half the real one."]}, "run_times": {"this_property": ["r²SCAN+rVV10 single point with band energies (8 atoms, 108 k-points, bands at 51 k-points): 27 s on 4 vCPUs (AMD EPYC).", "r²SCAN+rVV10 single point with band energies, 5 runs (8 atoms, 108 k-points): from 16 s (bands at 136 k-points) to 26 s (bands at 176 k-points) on 16 vCPUs (AMD EPYC), summing to 1.7 min.", "BoltzTraP2, band interpolation and Boltzmann transport (8 atoms, 2 bands, 517 irreducible k-points): 19 s on 4 vCPUs (AMD EPYC).", "Together these used 31 vCPU-minutes."]}}